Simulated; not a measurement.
{"formula": "Y4GaSbS9", "space_group": "Aea2", "property": "band gap", "method": {"name": "HSE06, without phonons or spin–orbit coupling, but for the values that name the coupling", "program": "dft", "known_error": "In our tests on 150 semiconductors to which it gave 1 to 4 eV, HSE06 missed the measured gap by 0.3 eV on average, and was up to about 1 eV too narrow in ionic ones."}, "notes": ["HSE06's band edges were sought on its k-mesh, at points where the ground state's bands lie at or near their edges, and where its own levels pointed to a narrower gap. So a place that symmetry doesn't fix is usually taken from those bands, and is only rough.", "The change that spin–orbit coupling makes to the gap is from HSE06 made self-consistent with it.", "In our tests on 16 gaps under 4 eV, HSE06 with the coupling was 0.2 eV narrower than measured on average, and it can be 1 eV narrower in an ionic crystal.", "Coordinates of k are in the reciprocal axes of the conventional cell."], "structure": {"cell": {"a": 13.515, "b": 13.885, "c": 14.133}, "sites": [["Y", "8b", 0.0992, 0.1713, 0], ["Y", "8b", 0.104, 0.1096, 0.453], ["Y", "8b", 0.1868, 0.1658, 0.7187], ["Y", "8b", 0.1891, 0.3902, 0.4917], ["Ga", "8b", 0.0901, 0.3946, 0.227], ["Sb", "8b", 0.1143, 0.4209, 0.7633], ["S", "4a", 0, 0, 0.0079], ["S", "4a", 0, 0, 0.6344], ["S", "8b", 0.0141, 0.1926, 0.8192], ["S", "8b", 0.0699, 0.2543, 0.5744], ["S", "8b", 0.0817, 0.0943, 0.2567], ["S", "8b", 0.0994, 0.4099, 0.936], ["S", "8b", 0.1881, 0.3005, 0.1321], ["S", "8b", 0.1969, 0.4862, 0.3154], ["S", "8b", 0.2446, 0.232, 0.3872], ["S", "8b", 0.2464, 0.0579, 0.0709]], "relaxed_in": "r²SCAN", "starting_structure": "a measured one from the Crystallography Open Database"}, "values": {"band_gap_eV": 3.16, "gap_type": "indirect", "valence_top_at": "near k = (0.35, 0.03, 0)", "conduction_bottom_at": "zone-boundary point k = (0, 0, 1)", "least_direct_gap_eV": 3.19, "least_direct_gap_at": "near k = (0.29, 0, 0.01)", "band_gap_with_spin_orbit_eV": 3.1, "gap_type_with_spin_orbit": "indirect, but nearly direct", "least_direct_gap_with_spin_orbit_eV": 3.12}, "measured": ["Measured on Y4GaSbS9 (orthorhombic): band gap 2.06 eV."], "ground_state": {"method": "r²SCAN", "program": "dft", "energy_above_hull_meV_per_atom": 0, "band_gap_eV": 2.61, "band_gap_with_spin_orbit_eV": 2.57, "magnetic_order": "none"}, "run_times": {"this_property": ["HSE06 single point with band energies, 2 runs (60 atoms, 4 k-points): 53 s (bands at 2 k-points) and 92 s (bands at 6 k-points) on 32 vCPUs (AMD EPYC).", "HSE06+SOC single point with band energies (60 atoms, 4 k-points, bands at 2 k-points): 6.8 min on 32 vCPUs (AMD EPYC).", "Together these used 4.9 vCPU-hours."]}}